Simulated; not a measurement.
{"material": "amorphous C₄₅Si₂₆H₂₂N₇ at 2.226 g/cm³", "nominal_atomic_percent": {"C": 45.0, "H": 22.0, "N": 7.0, "Si": 26.0}, "how_its_cells_were_made": "Learned potentials (NEPs) cooled 6 melts of about 117 atoms (starting temperature 3700 to 4000 K) at 8.1 to 35 K/ps, at the stated density. Of several coolings of each, the amorphous one of lowest energy was annealed by the learned potential PET-MAD. The amorphous ones were 6 from NEP89. VASP, in r²SCAN+rVV10 without spin, then relaxed each glass's atoms at 0 K. Springs hindered gas molecules from forming while it was hot. The density is an input. So fast a quench leaves far more dangling bonds than a real film has, and the composition may really crystallise or unmix.", "cell": "Number 6 of 6. One cell's values scatter about the glass's.", "atoms_in_the_cell": {"C": 53, "H": 26, "N": 8, "Si": 30}, "structure": {"method": "A learned potential's quench, last relaxed in r²SCAN+rVV10 by our DFT code.", "cubic_cell_side_angstrom": 10.646, "positions_angstrom": {"C": [[4.48, 5.83, 10.4], [5.26, 9.94, 6.07], [0.78, 8.9, 4.19], [5.17, 0.08, 7.21], [4.75, 1.46, 7.03], [0.38, 6.76, 6.26], [3.95, 8.49, 8.58], [6.4, 1.13, 1.2], [8.76, 2.13, 9.61], [5.78, 8.55, 3.75], [4.44, 9.75, 2.38], [6.94, 10.03, 9.52], [0.63, 1.96, 7.58], [10.18, 8.67, 8.99], [1.49, 7.26, 9.96], [1.83, 5.27, 7.69], [8.98, 8.22, 5.56], [0.33, 7.8, 3.24], [2.67, 6.79, 2.97], [8.41, 5.29, 8.37], [4.61, 10.4, 4.89], [1.43, 2.18, 8.75], [5.97, 8.64, 6.18], [7.89, 7.88, 4.61], [3.37, 4.54, 5.26], [2.9, 3.05, 2.49], [0.55, 5.11, 0.3], [7.16, 7.08, 2.4], [9.98, 10.21, 8.83], [8.26, 7.52, 3.32], [1.01, 8.36, 9.28], [9.7, 6.95, 6.02], [5.35, 8.9, 1.52], [6.54, 8.23, 4.89], [4.1, 3.06, 1.47], [3.75, 3.71, 9.05], [10.44, 4.35, 6.73], [6.72, 1.78, 2.56], [5.17, 5.94, 7.32], [0.72, 5.44, 6.91], [1.51, 0.68, 0.46], [10.49, 2.92, 6.88], [4.26, 0.82, 9.76], [0.51, 6.4, 10.58], [1.63, 4.16, 0.06], [6.24, 3.33, 8.66], [2.27, 10.53, 1.45], [9.57, 7.78, 2.63], [9.79, 1.92, 10.46], [1.17, 6.81, 2.87], [4.8, 9.61, 3.7], [3.57, 0.07, 1.76], [6.06, 8.06, 2.5]], "H": [[2.62, 4.33, 6.02], [7.7, 4.29, 0.12], [8.55, 8.67, 6.46], [7.61, 6.02, 8.57], [9.61, 7.12, 1.77], [6.7, 8.66, 6.99], [3.05, 6.17, 2.16], [2.25, 2.18, 2.34], [9.33, 5.69, 8.82], [1.5, 9.6, 3.74], [5.16, 6.27, 0.5], [5.11, 3.23, 3.86], [2.25, 3.93, 2.37], [4.86, 8.42, 0.66], [9.51, 8.29, 9.77], [10.19, 6.88, 0.06], [9.41, 2.25, 2.17], [0.75, 5.98, 2.33], [6.14, 1.28, 3.36], [10.27, 4.72, 0.72], [1.77, 9.62, 1.79], [6.92, 1.69, 0.41], [3.07, 7.8, 2.8], [9.91, 8.1, 8.09], [2.71, 5.9, 7.55], [7.49, 6.87, 1.38]], "N": [[7.8, 1.4, 7.11], [8.57, 2.55, 4.62], [9.98, 0.34, 5.85], [1.54, 9.59, 6.84], [3.22, 7.52, 5.73], [6.29, 3.6, 5.75], [5.28, 5.9, 4.4], [9.03, 10.57, 3.33]], "Si": [[8.2, 0.51, 8.72], [1.57, 8.2, 5.77], [0.87, 2.43, 10.64], [8.88, 5.3, 6.51], [3.35, 7.13, 9.71], [3.79, 1.26, 5.45], [7.74, 4.09, 4.9], [6.43, 2.46, 7.02], [5.24, 10.05, 8.92], [8.49, 1.62, 3.16], [5.72, 3.42, 2.41], [2.28, 9.36, 8.39], [2.03, 3.91, 8.81], [4.57, 1.31, 0.85], [9.16, 1.84, 6.08], [4.69, 2.26, 8.73], [7.87, 3.75, 9.35], [3.55, 3.09, 4.2], [4.52, 7.56, 6.97], [9.84, 9.76, 4.69], [0.3, 0.14, 7.25], [6.52, 5.44, 3.3], [5.15, 4.9, 5.87], [9.05, 9.63, 1.82], [3.54, 6.26, 4.54], [2.43, 0.74, 9.45], [5.1, 4.89, 8.75], [10.38, 0.14, 10.63], [6.9, 10.01, 0.71], [3.53, 4.24, 0.14]]}}, "density": {"method": "It's an input.", "g_per_cm3": 2.23}, "pressure": {"method": "The static pressure at that density, in r²SCAN+rVV10 by our DFT code.", "known_error": "It was within 1.5 GPa of VASP's in 19 films. It depends on the quench, and isn't a prediction of a deposited film's stress.", "gpa": 1.1}, "thermal_conductivity": {"method": "Calculated by the harmonic theory of Allen and Feldman, in r²SCAN+rVV10 without spin, by our plane-wave PAW DFT code. That relaxed the cell's atoms again at its volume, to 0.003 eV/Å, and found its force constants by perturbation theory, at 500 eV and the k-point (¼, ¼, ¼). They were interpolated to 4×4×4 wavevectors. The long-ranged forces of the Born charges are left out in this cell, where the filled and empty levels at that k-point, which may be a defect's, lie within 0.5 eV, and the levels there are smeared by 0.05 eV. A mode's diffusivity sums its couplings to the others by the heat flux, and we gave that sum's delta function a Gaussian's standard deviation of 2 meV, which is four spacings of the lower half of the modes. The modes have Bose–Einstein statistics, and the structure is frozen at every temperature. Anharmonicity, the long free paths of sound waves, any electrons' heat and a film's interfaces are left out.", "known_error": "It failed its check, and can read far too low. For 17 films of silicon nitride, silicon and carbon at room temperature, it gave a median 0.7 of the measured value, and 0.4 to 1.0 for eight in ten. It told them apart no better than one constant does. Hydrogenated silicon came out at a third of the measured value, and a bulk diamond-like carbon at under a tenth. Three carbon films read 0.8 to 1.5 at room temperature, and 0.4 to 0.9 at 100 K.", "cautions": ["Some of these results are doubtful; see the notes after them."], "at_300_k_w_per_m_k": 0.918, "along_x_y_and_z_at_300_k_w_per_m_k": [0.937, 1.05, 0.766], "by_temperature_w_per_m_k": {"100 K": 0.382, "150 K": 0.589, "200 K": 0.738, "250 K": 0.843, "300 K": 0.918, "400 K": 1.01, "500 K": 1.07, "600 K": 1.1}, "notes_on_the_results": {"cautions": ["In this cell, halving or doubling the Gaussian changes the value at 100 K by 10%."]}}, "run_times": ["r²SCAN+rVV10 relaxation, perturbation theory and Allen–Feldman sums in our DFT code (117 atoms): 529 s on 16 vCPUs (AMD EPYC)."]}